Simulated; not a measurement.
{"formula": "La2IrAu3Ga4", "space_group": "P-4m2", "property": "electric field gradients and quadrupole couplings", "method": {"name": "r²SCAN", "program": "dft", "known_error": "These runs use's own PAW data, which differ from the ground state's."}, "notes": ["The gradients are for atoms at rest. Vzz is the tensor's principal value of largest size. A coupling is the size of eQVzz/h, for the isotope's tabulated quadrupole moment Q (Stone, IAEA, INDC(NDS)-0833, 2021). A site's number counts its element's sites in the structure's order.", "Spin–orbit coupling is left out, which can move the gradients at and beside Ir and Au. In our tests it moved some heavy elements' by next to nothing, and Bi's in Bi₂Se₃ by over half."], "caution": "Some of these results are doubtful; see the notes after them.", "structure": {"cell": {"a": 4.381, "c": 10.561}, "sites": [["La", "2g", 0, 0.5, 0.249], ["Ir", "1a", 0, 0, 0], ["Au", "1b", 0.5, 0.5, 0], ["Au", "2g", 0, 0.5, 0.6347], ["Ga", "1c", 0.5, 0.5, 0.5], ["Ga", "1d", 0, 0, 0.5], ["Ga", "2g", 0, 0.5, 0.8762]], "relaxed_in": "r²SCAN", "starting_structure": "a calculated one from the Alexandria database"}, "values": {"sites": {"La": {"Vzz_1e21_V_per_m2": 3.6, "asymmetry": 0.74, "isotope": "139La", "quadrupole_coupling_size_MHz": 17.9, "highest_NQR_line_MHz": 3.61}, "Ir": {"Vzz_1e21_V_per_m2": -8.73, "asymmetry": 0.0, "isotope": "191Ir", "quadrupole_coupling_size_MHz": 172, "highest_NQR_line_MHz": 86.1}, "Au1": {"Vzz_1e21_V_per_m2": 8.8, "asymmetry": 0.0, "Vzz_axis": "along c", "isotope": "197Au", "quadrupole_coupling_size_MHz": 116, "highest_NQR_line_MHz": 58.2}, "Au2": {"Vzz_1e21_V_per_m2": -2.11, "asymmetry": 0.2, "Vzz_axis": "at right angles to c", "isotope": "197Au", "quadrupole_coupling_size_MHz": 27.9, "highest_NQR_line_MHz": 14.0}, "Ga1": {"Vzz_1e21_V_per_m2": -4.6, "asymmetry": 0.0, "isotope": "69Ga", "quadrupole_coupling_size_MHz": 19.0, "highest_NQR_line_MHz": 9.5}, "Ga2": {"Vzz_1e21_V_per_m2": -4.46, "asymmetry": 0.0, "isotope": "69Ga", "quadrupole_coupling_size_MHz": 18.5, "highest_NQR_line_MHz": 9.23}, "Ga3": {"Vzz_1e21_V_per_m2": 3.46, "asymmetry": 0.54, "isotope": "69Ga", "quadrupole_coupling_size_MHz": 14.3, "highest_NQR_line_MHz": 7.49}}}, "ground_state": {"method": "r²SCAN", "program": "dft", "energy_above_hull_meV_per_atom": 38, "magnetic_order": "none"}, "notes_on_the_results": {"notes": ["At Au2, a coarser mesh of k-points changes the gradient by 14%.", "By Löwdin's projections in the DFT code, Au1's d orbitals hold 9.54 electrons, and dxy + dx²−y² − (dxz + dyz)/2 − dz² is 0.00, with z along the axis of Vzz; Au2's d orbitals hold 9.51 electrons, and dxy + dx²−y² − (dxz + dyz)/2 − dz² is +0.01, with z along the axis of Vzz. These counts move charge from anions to cations, so they compare only between sites with like neighbours, and to about 0.03 electron. A positive imbalance makes Vzz more positive, but uneven p orbitals, which aren't counted, often outweigh it.", "The gradient at Au1 and Au2 is less sure than the known error says. Those of linear gold(I) were 11 to 38% too small, and those of square-planar gold(III) up to 1.9 mm/s off, most of all where the measured one is near zero.", "The gradient at Ir is less sure than the known error says.", "At La, Ir, Ga1, Ga2 and Ga3, a coarser mesh of k-points may change the gradient by up to a quarter, or by 0.04 × 10²¹ V/m² where it is small."]}, "run_times": {"this_property": ["r²SCAN single point with electric field gradients (10 atoms, 1,960 k-points): 3.4 min on 4 vCPUs (Intel Xeon).", "r²SCAN single point with electric field gradients on a coarser k-mesh as a check (10 atoms, 968 k-points): 92 s on 4 vCPUs (Intel Xeon).", "r²SCAN single point (10 atoms, 432 k-points): 38 s on 4 vCPUs (AMD EPYC).", "Together these used 22 vCPU-minutes."]}}